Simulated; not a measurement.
{"formula": "Ti6MoGa", "space_group": "P-6m2", "property": "magnetic ground state among collinear orders", "method": {"name": "r²SCAN", "program": "dft", "known_error": "On metals with no moment on V to Ni or in an f shell in our tests, it told rightly whether a magnet has a net moment or is an antiferromagnet in 4 of 7, gave moments to 7 of 18 that have no magnetic order, and made weak magnets' moments several times too large. Its competing phases and elements may have used any of our builds. Put on one zero, their energies agreed within 0.13 meV per atom in nine of ten, but about one magnetic run in fifty ended in another state."}, "values": {"magnetic_order": "none", "kind_of_order_is_decided_in_this_method": true, "net_moment_μB_per_formula_unit": 0.0}, "structure": {"cell": {"a": 5.739, "c": 4.645}, "sites": [["Ti", "3j", 0.4962, 0.5038, 0], ["Ti", "3k", 0.8376, 0.1624, 0.5], ["Mo", "1a", 0, 0, 0], ["Ga", "1d", "1/3", "2/3", 0.5]], "relaxed_in": "r²SCAN", "starting_structure": "a calculated one from the Open Quantum Materials Database"}, "ground_state": {"method": "r²SCAN", "program": "dft", "energy_above_hull_meV_per_atom": 130}, "notes_on_the_results": {"notes": ["Weak moments appear on a coarse mesh of k-points, but not on the finest."]}}